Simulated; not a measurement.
{"material": "amorphous Nb₁O₁.₈₂N₀.₄₅ on GaN", "family": "amorphous insulators on GaN and silicon carbide", "design": {"channel": "GaN", "host": "Nb", "guest": null, "share": 0.2, "nitrogen": 0.2}, "what": "one periodic stack of amorphous Nb₁O₁.₈₂N₀.₄₅ and GaN(0001), with two interfaces", "formula": "Ga120Nb33H18N137O66", "method": "Quenched from the melt with the learned potential PET-MAD, and partly relaxed in r²SCAN with the channel's inner planes held. The barriers use this stack's line-up, HSE06 edges for the channel, and dielectric-dependent PBE0 edges for the vibrating glass. The channel is two mirrored halves, whose backs are capped with hydrogen and face each other across a gap.", "check_against_measurements": {"summary": "Barriers for holes were compared with 18 photoemission values from three groups, mostly of simple oxides on GaN. A change of insulator within one group's values was 0.63 eV off, against 1.03 eV for predicting no change, but among the metal oxides alone it was hardly better than predicting no change. Barriers for electrons failed the same check (1.6 eV off, no better than no change), and oxynitrides, the interface's own dipole and the other properties are unchecked.", "properties": {"barrier for holes": {"bar": "missed, with an error in a change of 0.63 eV, where 0.5 was allowed and predicting no change gives 1.03", "least_change_taken_as_resolved": "0.65 eV"}}, "failed": {"barrier for electrons": "an error in a change of 1.63 eV, against a bar of 0.50 and 1.60 for predicting no change"}}, "known_limit": "Against 12 measured cases on GaN and SiC, ten of this method's conduction edges were within about 0.8 eV, as often high as low. MgO's was about 3 eV too low, and that of an oxide of Al and Ti 1.5 eV too high. So a change in the barrier for electrons between insulators was no better than predicting none.", "caveats": ["By our own rule, a cell is partly crystallised if its cations' strongest Bragg peak is over half a perfect crystal's. Glassy ones have 0.15 to 0.4 of it, and some lie between.", "The hybrid's gaps of these glasses can miss those of real films by about 2 eV either way. Silica's is 9.9 eV against a measured 8.9 (Afanas'ev and Stesmans, 2000), and MgO's barriers on GaN are 2.3 eV for holes and 0.1 for electrons, against a measured 1.2 and 2.8 (Supardan and colleagues, 2019)."], "quench_ps": 13.8, "partly_crystallised": false, "strongest_bragg_peak_of_the_cations": 0.261, "barriers_ev": {"electrons": 0.209, "holes": 0.378}, "r2scan_gap_at_one_k_point_ev": 0.066, "largest_force_left_ev_angstrom": 0.209, "structure_from_learned_potential": {"lattice_angstrom": [[9.567, 5.524, 0.0], [-9.567, 5.524, 0.0], [0.0, 0.0, 48.401]], "sites_fractional": [["Ga", 0.9987, 0.5004, 0.5798], ["Ga", 0.1656, 0.8355, 0.5768], ["Ga", 0.0048, 0.0057, 0.5809], ["Ga", 0.1676, 0.3329, 0.5812], ["Ga", 0.3355, 0.67, 0.5818], ["Ga", 0.3387, 0.1723, 0.5792], ["Ga", 0.5015, 0.5018, 0.5793], ["Ga", 0.6699, 0.8368, 0.5783], ["Ga", 0.5003, 0.0041, 0.5802], ["Ga", 0.6685, 0.3393, 0.5774], ["Ga", 0.8337, 0.6689, 0.5782], ["Ga", 0.8325, 0.1682, 0.5787], ["N", 0.1685, 0.6671, 0.5677], ["N", 0.334, 0.0025, 0.5665], ["N", 0.1696, 0.1694, 0.5664], ["N", 0.3327, 0.5031, 0.568], ["N", 0.5002, 0.8364, 0.5672], ["N", 0.5014, 0.3378, 0.5651], ["N", 0.6673, 0.6685, 0.5659], ["N", 0.8371, 0.0035, 0.5672], ["N", 0.6647, 0.1677, 0.5662], ["N", 0.8374, 0.5054, 0.5654], ["N", 0.0005, 0.8375, 0.5659], ["N", 0.0022, 0.3347, 0.5672], ["Ga", 0.1671, 0.6659, 0.5262], ["Ga", 0.3341, 0.0012, 0.5258], ["Ga", 0.1669, 0.167, 0.5262], ["Ga", 0.3328, 0.5002, 0.5266], ["Ga", 0.4994, 0.8335, 0.5263], ["Ga", 0.4998, 0.3339, 0.5253], ["Ga", 0.6666, 0.6664, 0.5256], ["Ga", 0.8345, 0.0006, 0.5261], ["Ga", 0.666, 0.1663, 0.5257], ["Ga", 0.8343, 0.501, 0.5254], ["Ga", 0.9998, 0.8344, 0.5256], ["Ga", 0.001, 0.3336, 0.5263], ["N", 0.0, 0.5, 0.5128], ["N", 0.1667, 0.8333, 0.5128], ["N", 0.0, 0.0, 0.5128], ["N", 0.1667, 0.3333, 0.5128], ["N", 0.3333, 0.6667, 0.5128], ["N", 0.3333, 0.1667, 0.5128], ["N", 0.5, 0.5, 0.5128], ["N", 0.6667, 0.8333, 0.5128], ["N", 0.5, 0.0, 0.5128], ["N", 0.6667, 0.3333, 0.5128], ["N", 0.8333, 0.6667, 0.5128], ["N", 0.8333, 0.1667, 0.5128], ["Ga", 0.0, 0.5, 0.4724], ["Ga", 0.1667, 0.8333, 0.4724], ["Ga", 0.0, 0.0, 0.4724], ["Ga", 0.1667, 0.3333, 0.4724], ["Ga", 0.3333, 0.6667, 0.4724], ["Ga", 0.3333, 0.1667, 0.4724], ["Ga", 0.5, 0.5, 0.4724], ["Ga", 0.6667, 0.8333, 0.4724], ["Ga", 0.5, 0.0, 0.4724], ["Ga", 0.6667, 0.3333, 0.4724], ["Ga", 0.8333, 0.6667, 0.4724], ["Ga", 0.8333, 0.1667, 0.4724], ["N", 0.1667, 0.6667, 0.4591], ["N", 0.3333, 1.0, 0.4591], ["N", 0.1667, 0.1667, 0.4591], ["N", 0.3333, 0.5, 0.4591], ["N", 0.5, 0.8333, 0.4591], ["N", 0.5, 0.3333, 0.4591], ["N", 0.6667, 0.6667, 0.4591], ["N", 0.8333, 1.0, 0.4591], ["N", 0.6667, 0.1667, 0.4591], ["N", 0.8333, 0.5, 0.4591], ["N", 0.0, 0.8333, 0.4591], ["N", 1.0, 0.3333, 0.4591], ["Ga", 0.1667, 0.6667, 0.4187], ["Ga", 0.3333, 1.0, 0.4187], ["Ga", 0.1667, 0.1667, 0.4187], ["Ga", 0.3333, 0.5, 0.4187], ["Ga", 0.5, 0.8333, 0.4187], ["Ga", 0.5, 0.3333, 0.4187], ["Ga", 0.6667, 0.6667, 0.4187], ["Ga", 0.8333, 1.0, 0.4187], ["Ga", 0.6667, 0.1667, 0.4187], ["Ga", 0.8333, 0.5, 0.4187], ["Ga", 0.0, 0.8333, 0.4187], ["Ga", 1.0, 0.3333, 0.4187], ["N", 0.0, 0.5, 0.4055], ["N", 0.1667, 0.8333, 0.4055], ["N", 0.0, 0.0, 0.4055], ["N", 0.1667, 0.3333, 0.4055], ["N", 0.3333, 0.6667, 0.4055], ["N", 0.3333, 0.1667, 0.4055], ["N", 0.5, 0.5, 0.4055], ["N", 0.6667, 0.8333, 0.4055], ["N", 0.5, 0.0, 0.4055], ["N", 0.6667, 0.3333, 0.4055], ["N", 0.8333, 0.6667, 0.4055], ["N", 0.8333, 0.1667, 0.4055], ["Ga", 0.0, 0.5, 0.3651], ["Ga", 0.1667, 0.8333, 0.3651], ["Ga", 0.0, 0.0, 0.3651], ["Ga", 0.1667, 0.3333, 0.3651], ["Ga", 0.3333, 0.6667, 0.3651], ["Ga", 0.3333, 0.1667, 0.3651], ["Ga", 0.5, 0.5, 0.3651], ["Ga", 0.6667, 0.8333, 0.3651], ["Ga", 0.5, 0.0, 0.3651], ["Ga", 0.6667, 0.3333, 0.3651], ["Ga", 0.8333, 0.6667, 0.3651], ["Ga", 0.8333, 0.1667, 0.3651], ["N", 0.1667, 0.6667, 0.3518], ["N", 0.3333, 1.0, 0.3518], ["N", 0.1667, 0.1667, 0.3518], ["N", 0.3333, 0.5, 0.3518], ["N", 0.5, 0.8333, 0.3518], ["N", 0.5, 0.3333, 0.3518], ["N", 0.6667, 0.6667, 0.3518], ["N", 0.8333, 1.0, 0.3518], ["N", 0.6667, 0.1667, 0.3518], ["N", 0.8333, 0.5, 0.3518], ["N", 0.0, 0.8333, 0.3518], ["N", 1.0, 0.3333, 0.3518], ["H", 0.3333, 1.0, 0.3308], ["H", 0.1667, 0.1667, 0.3308], ["H", 0.3333, 0.5, 0.3308], ["H", 0.5, 0.8333, 0.3308], ["H", 0.6667, 0.6667, 0.3308], ["H", 0.6667, 0.1667, 0.3308], ["H", 0.8333, 0.5, 0.3308], ["H", 0.0, 0.8333, 0.3308], ["H", 1.0, 0.3333, 0.3308], ["Ga", 0.0006, 0.5023, 0.0019], ["Ga", 0.1675, 0.8332, 0.0017], ["Ga", 0.9987, 0.999, 1.0], ["Ga", 0.1698, 0.3344, 0.0016], ["Ga", 0.3422, 0.6738, 0.9976], ["Ga", 0.3338, 0.1654, 0.0018], ["Ga", 0.4997, 0.4963, 0.0006], ["Ga", 0.6675, 0.8335, 0.0011], ["Ga", 0.5062, 0.0015, 0.0004], ["Ga", 0.6658, 0.3292, 0.0011], ["Ga", 0.832, 0.6641, 0.9989], ["Ga", 0.8374, 0.167, 0.0004], ["N", 0.1732, 0.6684, 0.0126], ["N", 0.337, 0.9996, 0.0132], ["N", 0.1654, 0.1647, 0.0137], ["N", 0.3354, 0.5042, 0.0123], ["N", 0.503, 0.8347, 0.0137], ["N", 0.4998, 0.3309, 0.0141], ["N", 0.6659, 0.6646, 0.0126], ["N", 0.8347, 0.9999, 0.0135], ["N", 0.6724, 0.1662, 0.0138], ["N", 0.8305, 0.4988, 0.0134], ["N", 0.9986, 0.8319, 0.0134], ["N", 0.0029, 0.3357, 0.0131], ["Ga", 0.1687, 0.6671, 0.0535], ["Ga", 0.3343, 1.0, 0.0538], ["Ga", 0.1661, 0.1659, 0.054], ["Ga", 0.334, 0.5016, 0.0533], ["Ga", 0.5001, 0.8332, 0.0538], ["Ga", 0.5002, 0.3332, 0.0542], ["Ga", 0.6669, 0.6663, 0.0534], ["Ga", 0.8336, 0.0001, 0.0538], ["Ga", 0.6675, 0.1664, 0.0539], ["Ga", 0.8325, 0.5001, 0.0538], ["Ga", 0.9992, 0.833, 0.0537], ["Ga", 0.0001, 0.3334, 0.0539], ["N", 0.0, 0.5, 0.0669], ["N", 0.1667, 0.8333, 0.0669], ["N", 0.0, 0.0, 0.0669], ["N", 0.1667, 0.3333, 0.0669], ["N", 0.3333, 0.6667, 0.0669], ["N", 0.3333, 0.1667, 0.0669], ["N", 0.5, 0.5, 0.0669], ["N", 0.6667, 0.8333, 0.0669], ["N", 0.5, 0.0, 0.0669], ["N", 0.6667, 0.3333, 0.0669], ["N", 0.8333, 0.6667, 0.0669], ["N", 0.8333, 0.1667, 0.0669], ["Ga", 0.0, 0.5, 0.1073], ["Ga", 0.1667, 0.8333, 0.1073], ["Ga", 0.0, 0.0, 0.1073], ["Ga", 0.1667, 0.3333, 0.1073], ["Ga", 0.3333, 0.6667, 0.1073], ["Ga", 0.3333, 0.1667, 0.1073], ["Ga", 0.5, 0.5, 0.1073], ["Ga", 0.6667, 0.8333, 0.1073], ["Ga", 0.5, 0.0, 0.1073], ["Ga", 0.6667, 0.3333, 0.1073], ["Ga", 0.8333, 0.6667, 0.1073], ["Ga", 0.8333, 0.1667, 0.1073], ["N", 0.1667, 0.6667, 0.1205], ["N", 0.3333, 1.0, 0.1205], ["N", 0.1667, 0.1667, 0.1205], ["N", 0.3333, 0.5, 0.1205], ["N", 0.5, 0.8333, 0.1205], ["N", 0.5, 0.3333, 0.1205], ["N", 0.6667, 0.6667, 0.1205], ["N", 0.8333, 1.0, 0.1205], ["N", 0.6667, 0.1667, 0.1205], ["N", 0.8333, 0.5, 0.1205], ["N", 0.0, 0.8333, 0.1205], ["N", 1.0, 0.3333, 0.1205], ["Ga", 0.1667, 0.6667, 0.161], ["Ga", 0.3333, 1.0, 0.161], ["Ga", 0.1667, 0.1667, 0.161], ["Ga", 0.3333, 0.5, 0.161], ["Ga", 0.5, 0.8333, 0.161], ["Ga", 0.5, 0.3333, 0.161], ["Ga", 0.6667, 0.6667, 0.161], ["Ga", 0.8333, 1.0, 0.161], ["Ga", 0.6667, 0.1667, 0.161], ["Ga", 0.8333, 0.5, 0.161], ["Ga", 0.0, 0.8333, 0.161], ["Ga", 1.0, 0.3333, 0.161], ["N", 0.0, 0.5, 0.1742], ["N", 0.1667, 0.8333, 0.1742], ["N", 0.0, 0.0, 0.1742], ["N", 0.1667, 0.3333, 0.1742], ["N", 0.3333, 0.6667, 0.1742], ["N", 0.3333, 0.1667, 0.1742], ["N", 0.5, 0.5, 0.1742], ["N", 0.6667, 0.8333, 0.1742], ["N", 0.5, 0.0, 0.1742], ["N", 0.6667, 0.3333, 0.1742], ["N", 0.8333, 0.6667, 0.1742], ["N", 0.8333, 0.1667, 0.1742], ["Ga", 0.0, 0.5, 0.2146], ["Ga", 0.1667, 0.8333, 0.2146], ["Ga", 0.0, 0.0, 0.2146], ["Ga", 0.1667, 0.3333, 0.2146], ["Ga", 0.3333, 0.6667, 0.2146], ["Ga", 0.3333, 0.1667, 0.2146], ["Ga", 0.5, 0.5, 0.2146], ["Ga", 0.6667, 0.8333, 0.2146], ["Ga", 0.5, 0.0, 0.2146], ["Ga", 0.6667, 0.3333, 0.2146], ["Ga", 0.8333, 0.6667, 0.2146], ["Ga", 0.8333, 0.1667, 0.2146], ["N", 0.1667, 0.6667, 0.2279], ["N", 0.3333, 1.0, 0.2279], ["N", 0.1667, 0.1667, 0.2279], ["N", 0.3333, 0.5, 0.2279], ["N", 0.5, 0.8333, 0.2279], ["N", 0.5, 0.3333, 0.2279], ["N", 0.6667, 0.6667, 0.2279], ["N", 0.8333, 1.0, 0.2279], ["N", 0.6667, 0.1667, 0.2279], ["N", 0.8333, 0.5, 0.2279], ["N", 0.0, 0.8333, 0.2279], ["N", 1.0, 0.3333, 0.2279], ["H", 0.3333, 1.0, 0.2489], ["H", 0.1667, 0.1667, 0.2489], ["H", 0.3333, 0.5, 0.2489], ["H", 0.5, 0.8333, 0.2489], ["H", 0.6667, 0.6667, 0.2489], ["H", 0.6667, 0.1667, 0.2489], ["H", 0.8333, 0.5, 0.2489], ["H", 0.0, 0.8333, 0.2489], ["H", 1.0, 0.3333, 0.2489], ["O", 0.7718, 0.5494, 0.7197], ["Nb", 0.8203, 0.3258, 0.6356], ["Nb", 0.249, 0.5807, 0.9073], ["O", 0.6148, 0.3315, 0.8258], ["Nb", 0.5451, 0.374, 0.6388], ["O", 0.8585, 0.7016, 0.6165], ["O", 0.6605, 0.8253, 0.6168], ["O", 0.7743, 0.9849, 0.841], ["O", 0.7617, 0.5939, 0.8059], ["O", 0.0561, 0.7015, 0.7107], ["O", 0.2428, 0.835, 0.6711], ["Nb", 0.1734, 0.0424, 0.7526], ["O", 0.6318, 0.2805, 0.9644], ["O", 0.8438, 0.4184, 0.7652], ["Nb", 0.2433, 0.3387, 0.8252], ["Nb", 0.8817, 0.067, 0.8074], ["Nb", 0.008, 0.3153, 0.7014], ["N", 0.6797, 0.3658, 0.6161], ["O", 0.9828, 0.5534, 0.8207], ["O", 0.9624, 0.9435, 0.873], ["O", 0.1732, 0.5489, 0.8719], ["O", 0.3749, 0.3145, 0.8027], ["O", 0.1661, 0.0253, 0.6678], ["O", 0.4684, 0.2655, 0.9194], ["N", 0.216, 0.4922, 0.8155], ["Nb", 0.1588, 0.9912, 0.9407], ["N", 0.1886, 0.3568, 0.6962], ["O", 0.8829, 0.1807, 0.9622], ["O", 0.0179, 0.4542, 0.7254], ["O", 0.6445, 0.2629, 0.6624], ["N", 0.9966, 0.8353, 0.9178], ["O", 0.2522, 0.2247, 0.7416], ["O", 0.7274, 0.0328, 0.7525], ["Nb", 0.2391, 0.9324, 0.8219], ["O", 0.8478, 0.3573, 0.8592], ["N", 0.5127, 0.5138, 0.6195], ["O", 0.024, 0.8442, 0.819], ["O", 0.9388, 0.7918, 0.6736], ["O", 0.2675, 0.7768, 0.8146], ["O", 0.4458, 0.2219, 0.7072], ["Nb", 0.4691, 0.2071, 0.802], ["O", 0.1619, 0.165, 0.9218], ["O", 0.6788, 0.8445, 0.9621], ["Nb", 0.8273, 0.9858, 0.88], ["Nb", 0.7352, 0.221, 0.7614], ["N", 0.5619, 0.1901, 0.7707], ["N", 0.8395, 0.8937, 0.7818], ["O", 0.9255, 0.1264, 0.7143], ["Nb", 0.5222, 0.6777, 0.6357], ["O", 0.5261, 0.9877, 0.9142], ["N", 0.9861, 0.9976, 0.959], ["O", 0.3257, 0.4547, 0.9166], ["Nb", 0.7944, 0.4785, 0.8371], ["O", 0.2986, 0.3631, 0.8589], ["O", 0.8291, 0.1902, 0.7956], ["Nb", 0.3578, 0.3316, 0.9366], ["N", 0.4884, 0.5073, 0.7169], ["N", 0.256, 0.0326, 0.7882], ["O", 0.9211, 0.3298, 0.669], ["O", 0.3077, 0.1455, 0.9631], ["Nb", 0.535, 0.8504, 0.9357], ["O", 0.4734, 0.4512, 0.9633], ["Nb", 0.8379, 0.832, 0.9406], ["Nb", 0.1609, 0.6025, 0.8331], ["N", 0.9776, 0.0218, 0.7729], ["N", 0.3634, 0.2003, 0.6187], ["O", 0.4345, 0.0588, 0.8267], ["O", 0.1593, 0.8237, 0.6175], ["O", 0.8077, 0.1777, 0.6169], ["N", 0.8353, 0.6757, 0.959], ["O", 0.9919, 0.5359, 0.9649], ["Nb", 0.9991, 0.8396, 0.6367], ["O", 0.149, 0.8424, 0.9632], ["O", 0.0609, 0.3932, 0.9211], ["O", 0.6467, 0.5048, 0.6683], ["N", 0.3532, 0.6922, 0.6246], ["O", 0.5274, 0.0028, 0.9623], ["O", 0.2527, 0.97, 0.7275], ["Nb", 0.5788, 0.1726, 0.6968], ["O", 0.0175, 0.9405, 0.7245], ["O", 0.7377, 0.2392, 0.7215], ["O", 0.3625, 0.3109, 0.6657], ["O", 0.9687, 0.4758, 0.618], ["Nb", 0.0244, 0.2157, 0.9379], ["N", 0.7247, 0.8703, 0.9098], ["Nb", 0.1241, 0.9128, 0.8799], ["O", 0.1674, 0.3036, 0.6194], ["Nb", 0.5598, 0.1645, 0.9339], ["O", 0.262, 0.9917, 0.9085], ["O", 0.7885, 0.5814, 0.8628], ["O", 0.465, 0.9921, 0.6194], ["Nb", 0.9284, 0.5625, 0.7357], ["O", 0.1459, 0.783, 0.8611], ["Nb", 0.1229, 0.8847, 0.6967], ["Nb", 0.345, 0.3315, 0.7063], ["O", 0.2175, 0.0443, 0.852], ["O", 0.9184, 0.1654, 0.8975], ["Nb", 0.8988, 0.7542, 0.7919], ["O", 0.434, 0.7238, 0.9054], ["N", 0.0338, 0.0092, 0.6206], ["O", 0.9086, 0.527, 0.909], ["O", 0.5109, 0.9962, 0.69], ["Nb", 0.3209, 0.8407, 0.6368], ["Nb", 0.8884, 0.3518, 0.8965], ["Nb", 0.2128, 0.1832, 0.6384], ["O", 0.1768, 0.3168, 0.9627], ["Nb", 0.8406, 0.9683, 0.7382], ["O", 0.7327, 0.7935, 0.7214], ["Nb", 0.6553, 0.6181, 0.6995], ["Nb", 0.9899, 0.6529, 0.9383], ["N", 0.7246, 0.2466, 0.9134], ["O", 0.9854, 0.7129, 0.7628], ["O", 0.5788, 0.7033, 0.672], ["O", 0.3923, 0.7158, 0.9598], ["O", 0.0534, 0.173, 0.8241], ["O", 0.1737, 0.6812, 0.9227]]}, "structure_after_r2scan": {"lattice_angstrom": [[9.567, 5.524, 0.0], [-9.567, 5.524, 0.0], [0.0, 0.0, 48.401]], "sites_fractional": [["Ga", 0.9968, 0.4975, 0.5804], ["Ga", 0.1677, 0.8338, 0.5767], ["Ga", 0.0072, 0.0017, 0.5818], ["Ga", 0.1658, 0.3309, 0.5811], ["Ga", 0.3339, 0.6705, 0.5828], ["Ga", 0.3367, 0.17, 0.5801], ["Ga", 0.4998, 0.5015, 0.579], ["Ga", 0.6695, 0.8351, 0.579], ["Ga", 0.4989, 0.0023, 0.5788], ["Ga", 0.6663, 0.3367, 0.5777], ["Ga", 0.8355, 0.6671, 0.5784], ["Ga", 0.8307, 0.1654, 0.5783], ["N", 0.1666, 0.6628, 0.5673], ["N", 0.3335, 0.003, 0.5656], ["N", 0.1685, 0.1678, 0.5665], ["N", 0.3306, 0.5024, 0.568], ["N", 0.5004, 0.8344, 0.567], ["N", 0.4996, 0.3363, 0.5653], ["N", 0.6688, 0.668, 0.5661], ["N", 0.8385, 0.0012, 0.5676], ["N", 0.6645, 0.1668, 0.5655], ["N", 0.836, 0.502, 0.5655], ["N", 0.0011, 0.8355, 0.5657], ["N", 0.0004, 0.3324, 0.5671], ["Ga", 0.167, 0.6652, 0.5264], ["Ga", 0.3337, 0.0014, 0.5256], ["Ga", 0.1668, 0.1667, 0.5265], ["Ga", 0.3323, 0.5004, 0.5269], ["Ga", 0.4994, 0.8329, 0.5264], ["Ga", 0.4994, 0.3335, 0.5256], ["Ga", 0.667, 0.6665, 0.5259], ["Ga", 0.8349, 0.0001, 0.5265], ["Ga", 0.6659, 0.1665, 0.5255], ["Ga", 0.8342, 0.5006, 0.5256], ["Ga", 0.9999, 0.8343, 0.5257], ["Ga", 0.0008, 0.3336, 0.5264], ["N", 0.0, 0.5, 0.5128], ["N", 0.1667, 0.8333, 0.5128], ["N", 0.0, 0.0, 0.5128], ["N", 0.1667, 0.3333, 0.5128], ["N", 0.3333, 0.6667, 0.5128], ["N", 0.3333, 0.1667, 0.5128], ["N", 0.5, 0.5, 0.5128], ["N", 0.6667, 0.8333, 0.5128], ["N", 0.5, 0.0, 0.5128], ["N", 0.6667, 0.3333, 0.5128], ["N", 0.8333, 0.6667, 0.5128], ["N", 0.8333, 0.1667, 0.5128], ["Ga", 0.0, 0.5, 0.4724], ["Ga", 0.1667, 0.8333, 0.4724], ["Ga", 0.0, 0.0, 0.4724], ["Ga", 0.1667, 0.3333, 0.4724], ["Ga", 0.3333, 0.6667, 0.4724], ["Ga", 0.3333, 0.1667, 0.4724], ["Ga", 0.5, 0.5, 0.4724], ["Ga", 0.6667, 0.8333, 0.4724], ["Ga", 0.5, 0.0, 0.4724], ["Ga", 0.6667, 0.3333, 0.4724], ["Ga", 0.8333, 0.6667, 0.4724], ["Ga", 0.8333, 0.1667, 0.4724], ["N", 0.1667, 0.6667, 0.4591], ["N", 0.3333, 1.0, 0.4591], ["N", 0.1667, 0.1667, 0.4591], ["N", 0.3333, 0.5, 0.4591], ["N", 0.5, 0.8333, 0.4591], ["N", 0.5, 0.3333, 0.4591], ["N", 0.6667, 0.6667, 0.4591], ["N", 0.8333, 1.0, 0.4591], ["N", 0.6667, 0.1667, 0.4591], ["N", 0.8333, 0.5, 0.4591], ["N", 0.0, 0.8333, 0.4591], ["N", 1.0, 0.3333, 0.4591], ["Ga", 0.1667, 0.6667, 0.4187], ["Ga", 0.3333, 1.0, 0.4187], ["Ga", 0.1667, 0.1667, 0.4187], ["Ga", 0.3333, 0.5, 0.4187], ["Ga", 0.5, 0.8333, 0.4187], ["Ga", 0.5, 0.3333, 0.4187], ["Ga", 0.6667, 0.6667, 0.4187], ["Ga", 0.8333, 1.0, 0.4187], ["Ga", 0.6667, 0.1667, 0.4187], ["Ga", 0.8333, 0.5, 0.4187], ["Ga", 0.0, 0.8333, 0.4187], ["Ga", 1.0, 0.3333, 0.4187], ["N", 0.0, 0.5, 0.4055], ["N", 0.1667, 0.8333, 0.4055], ["N", 0.0, 0.0, 0.4055], ["N", 0.1667, 0.3333, 0.4055], ["N", 0.3333, 0.6667, 0.4055], ["N", 0.3333, 0.1667, 0.4055], ["N", 0.5, 0.5, 0.4055], ["N", 0.6667, 0.8333, 0.4055], ["N", 0.5, 0.0, 0.4055], ["N", 0.6667, 0.3333, 0.4055], ["N", 0.8333, 0.6667, 0.4055], ["N", 0.8333, 0.1667, 0.4055], ["Ga", 0.0, 0.5, 0.3651], ["Ga", 0.1667, 0.8333, 0.3651], ["Ga", 0.0, 0.0, 0.3651], ["Ga", 0.1667, 0.3333, 0.3651], ["Ga", 0.3333, 0.6667, 0.3651], ["Ga", 0.3333, 0.1667, 0.3651], ["Ga", 0.5, 0.5, 0.3651], ["Ga", 0.6667, 0.8333, 0.3651], ["Ga", 0.5, 0.0, 0.3651], ["Ga", 0.6667, 0.3333, 0.3651], ["Ga", 0.8333, 0.6667, 0.3651], ["Ga", 0.8333, 0.1667, 0.3651], ["N", 0.1667, 0.6667, 0.3518], ["N", 0.3333, 1.0, 0.3518], ["N", 0.1667, 0.1667, 0.3518], ["N", 0.3333, 0.5, 0.3518], ["N", 0.5, 0.8333, 0.3518], ["N", 0.5, 0.3333, 0.3518], ["N", 0.6667, 0.6667, 0.3518], ["N", 0.8333, 1.0, 0.3518], ["N", 0.6667, 0.1667, 0.3518], ["N", 0.8333, 0.5, 0.3518], ["N", 0.0, 0.8333, 0.3518], ["N", 1.0, 0.3333, 0.3518], ["H", 0.3333, 1.0, 0.3308], ["H", 0.1667, 0.1667, 0.3308], ["H", 0.3333, 0.5, 0.3308], ["H", 0.5, 0.8333, 0.3308], ["H", 0.6667, 0.6667, 0.3308], ["H", 0.6667, 0.1667, 0.3308], ["H", 0.8333, 0.5, 0.3308], ["H", 0.0, 0.8333, 0.3308], ["H", 1.0, 0.3333, 0.3308], ["Ga", 0.9987, 0.5015, 0.0013], ["Ga", 0.1651, 0.8328, 0.0008], ["Ga", 0.9984, 0.9992, 1.0], ["Ga", 0.1679, 0.3324, 0.9997], ["Ga", 0.3392, 0.6724, 0.9978], ["Ga", 0.3316, 0.1637, 0.0012], ["Ga", 0.4971, 0.4953, 0.0002], ["Ga", 0.6649, 0.833, 0.0013], ["Ga", 0.5043, 0.0007, 0.0004], ["Ga", 0.6634, 0.3283, 0.0008], ["Ga", 0.8297, 0.6647, 0.999], ["Ga", 0.8354, 0.1661, 0.9997], ["N", 0.1706, 0.6683, 0.0126], ["N", 0.3349, 0.998, 0.0132], ["N", 0.165, 0.165, 0.0137], ["N", 0.3324, 0.5023, 0.0122], ["N", 0.5007, 0.8338, 0.014], ["N", 0.4975, 0.3297, 0.014], ["N", 0.663, 0.6637, 0.0129], ["N", 0.8332, 0.9996, 0.0136], ["N", 0.6711, 0.1659, 0.0138], ["N", 0.8284, 0.4982, 0.0133], ["N", 0.9974, 0.8317, 0.0135], ["N", 0.0019, 0.335, 0.0126], ["Ga", 0.1683, 0.6673, 0.0532], ["Ga", 0.3338, 0.9997, 0.0536], ["Ga", 0.1662, 0.1663, 0.0537], ["Ga", 0.3331, 0.5008, 0.0529], ["Ga", 0.4997, 0.8332, 0.0538], ["Ga", 0.4997, 0.3329, 0.0539], ["Ga", 0.6664, 0.6661, 0.0533], ["Ga", 0.8335, 0.0002, 0.0537], ["Ga", 0.6676, 0.1665, 0.0537], ["Ga", 0.8322, 0.5001, 0.0535], ["Ga", 0.9993, 0.8332, 0.0535], ["Ga", 0.0004, 0.3333, 0.0533], ["N", 0.0, 0.5, 0.0669], ["N", 0.1667, 0.8333, 0.0669], ["N", 0.0, 0.0, 0.0669], ["N", 0.1667, 0.3333, 0.0669], ["N", 0.3333, 0.6667, 0.0669], ["N", 0.3333, 0.1667, 0.0669], ["N", 0.5, 0.5, 0.0669], ["N", 0.6667, 0.8333, 0.0669], ["N", 0.5, 0.0, 0.0669], ["N", 0.6667, 0.3333, 0.0669], ["N", 0.8333, 0.6667, 0.0669], ["N", 0.8333, 0.1667, 0.0669], ["Ga", 0.0, 0.5, 0.1073], ["Ga", 0.1667, 0.8333, 0.1073], ["Ga", 0.0, 0.0, 0.1073], ["Ga", 0.1667, 0.3333, 0.1073], ["Ga", 0.3333, 0.6667, 0.1073], ["Ga", 0.3333, 0.1667, 0.1073], ["Ga", 0.5, 0.5, 0.1073], ["Ga", 0.6667, 0.8333, 0.1073], ["Ga", 0.5, 0.0, 0.1073], ["Ga", 0.6667, 0.3333, 0.1073], ["Ga", 0.8333, 0.6667, 0.1073], ["Ga", 0.8333, 0.1667, 0.1073], ["N", 0.1667, 0.6667, 0.1205], ["N", 0.3333, 1.0, 0.1205], ["N", 0.1667, 0.1667, 0.1205], ["N", 0.3333, 0.5, 0.1205], ["N", 0.5, 0.8333, 0.1205], ["N", 0.5, 0.3333, 0.1205], ["N", 0.6667, 0.6667, 0.1205], ["N", 0.8333, 1.0, 0.1205], ["N", 0.6667, 0.1667, 0.1205], ["N", 0.8333, 0.5, 0.1205], ["N", 0.0, 0.8333, 0.1205], ["N", 1.0, 0.3333, 0.1205], ["Ga", 0.1667, 0.6667, 0.161], ["Ga", 0.3333, 1.0, 0.161], ["Ga", 0.1667, 0.1667, 0.161], ["Ga", 0.3333, 0.5, 0.161], ["Ga", 0.5, 0.8333, 0.161], ["Ga", 0.5, 0.3333, 0.161], ["Ga", 0.6667, 0.6667, 0.161], ["Ga", 0.8333, 1.0, 0.161], ["Ga", 0.6667, 0.1667, 0.161], ["Ga", 0.8333, 0.5, 0.161], ["Ga", 0.0, 0.8333, 0.161], ["Ga", 1.0, 0.3333, 0.161], ["N", 0.0, 0.5, 0.1742], ["N", 0.1667, 0.8333, 0.1742], ["N", 0.0, 0.0, 0.1742], ["N", 0.1667, 0.3333, 0.1742], ["N", 0.3333, 0.6667, 0.1742], ["N", 0.3333, 0.1667, 0.1742], ["N", 0.5, 0.5, 0.1742], ["N", 0.6667, 0.8333, 0.1742], ["N", 0.5, 0.0, 0.1742], ["N", 0.6667, 0.3333, 0.1742], ["N", 0.8333, 0.6667, 0.1742], ["N", 0.8333, 0.1667, 0.1742], ["Ga", 0.0, 0.5, 0.2146], ["Ga", 0.1667, 0.8333, 0.2146], ["Ga", 0.0, 0.0, 0.2146], ["Ga", 0.1667, 0.3333, 0.2146], ["Ga", 0.3333, 0.6667, 0.2146], ["Ga", 0.3333, 0.1667, 0.2146], ["Ga", 0.5, 0.5, 0.2146], ["Ga", 0.6667, 0.8333, 0.2146], ["Ga", 0.5, 0.0, 0.2146], ["Ga", 0.6667, 0.3333, 0.2146], ["Ga", 0.8333, 0.6667, 0.2146], ["Ga", 0.8333, 0.1667, 0.2146], ["N", 0.1667, 0.6667, 0.2279], ["N", 0.3333, 1.0, 0.2279], ["N", 0.1667, 0.1667, 0.2279], ["N", 0.3333, 0.5, 0.2279], ["N", 0.5, 0.8333, 0.2279], ["N", 0.5, 0.3333, 0.2279], ["N", 0.6667, 0.6667, 0.2279], ["N", 0.8333, 1.0, 0.2279], ["N", 0.6667, 0.1667, 0.2279], ["N", 0.8333, 0.5, 0.2279], ["N", 0.0, 0.8333, 0.2279], ["N", 1.0, 0.3333, 0.2279], ["H", 0.3333, 1.0, 0.2489], ["H", 0.1667, 0.1667, 0.2489], ["H", 0.3333, 0.5, 0.2489], ["H", 0.5, 0.8333, 0.2489], ["H", 0.6667, 0.6667, 0.2489], ["H", 0.6667, 0.1667, 0.2489], ["H", 0.8333, 0.5, 0.2489], ["H", 0.0, 0.8333, 0.2489], ["H", 1.0, 0.3333, 0.2489], ["O", 0.7416, 0.5239, 0.7178], ["Nb", 0.8059, 0.311, 0.6352], ["Nb", 0.23, 0.5721, 0.9073], ["O", 0.5863, 0.3011, 0.8284], ["Nb", 0.5335, 0.3734, 0.6382], ["O", 0.8698, 0.6852, 0.6162], ["O", 0.6622, 0.8217, 0.6174], ["O", 0.7533, 0.9679, 0.8424], ["O", 0.7226, 0.5611, 0.8068], ["O", 0.0241, 0.6941, 0.709], ["O", 0.1643, 0.8365, 0.6634], ["Nb", 0.1391, 0.0248, 0.7549], ["O", 0.624, 0.2799, 0.9644], ["O", 0.8146, 0.3772, 0.7576], ["Nb", 0.2125, 0.3187, 0.8259], ["Nb", 0.8465, 0.0444, 0.8087], ["Nb", 0.9788, 0.2877, 0.7014], ["N", 0.6676, 0.3511, 0.6163], ["O", 0.9475, 0.5352, 0.8188], ["O", 0.9395, 0.9233, 0.872], ["O", 0.1557, 0.5447, 0.8715], ["O", 0.3519, 0.3001, 0.8045], ["O", 0.1553, 0.0667, 0.6776], ["O", 0.4552, 0.2596, 0.92], ["N", 0.1831, 0.4713, 0.8164], ["Nb", 0.1526, 0.9898, 0.9395], ["N", 0.1554, 0.321, 0.6918], ["O", 0.8724, 0.1748, 0.9618], ["O", 0.9982, 0.4445, 0.7195], ["O", 0.6224, 0.2477, 0.663], ["N", 0.9845, 0.831, 0.9175], ["O", 0.2242, 0.2035, 0.7412], ["O", 0.6712, 0.9866, 0.7527], ["Nb", 0.2093, 0.9101, 0.8226], ["O", 0.8436, 0.3529, 0.8602], ["N", 0.5035, 0.5137, 0.6184], ["O", 0.9932, 0.8165, 0.8169], ["O", 0.9192, 0.8078, 0.6718], ["O", 0.2331, 0.7528, 0.8138], ["O", 0.4145, 0.1817, 0.7045], ["Nb", 0.4414, 0.1896, 0.8036], ["O", 0.1581, 0.1598, 0.921], ["O", 0.6703, 0.841, 0.9628], ["Nb", 0.8131, 0.9779, 0.8824], ["Nb", 0.694, 0.1855, 0.7601], ["N", 0.5334, 0.1785, 0.7714], ["N", 0.8088, 0.8696, 0.7825], ["O", 0.8982, 0.1219, 0.7223], ["Nb", 0.5177, 0.6782, 0.6363], ["O", 0.5047, 0.9801, 0.9147], ["N", 0.9845, 0.0001, 0.9597], ["O", 0.3213, 0.4535, 0.9155], ["Nb", 0.7668, 0.4517, 0.8388], ["O", 0.2583, 0.3405, 0.86], ["O", 0.7829, 0.157, 0.7945], ["Nb", 0.3458, 0.3314, 0.9368], ["N", 0.4503, 0.468, 0.7143], ["N", 0.2239, 0.0186, 0.7888], ["O", 0.8789, 0.2818, 0.6696], ["O", 0.3013, 0.1338, 0.9631], ["Nb", 0.521, 0.8455, 0.9355], ["O", 0.4666, 0.4494, 0.9634], ["Nb", 0.8298, 0.8408, 0.9407], ["Nb", 0.1251, 0.5824, 0.833], ["N", 0.9419, 0.9974, 0.7743], ["N", 0.3526, 0.1965, 0.6192], ["O", 0.4053, 0.0306, 0.8251], ["O", 0.1714, 0.8219, 0.6148], ["O", 0.7934, 0.1649, 0.6159], ["N", 0.8315, 0.6799, 0.9596], ["O", 0.9866, 0.534, 0.9648], ["Nb", 0.0079, 0.8243, 0.6372], ["O", 0.1417, 0.8401, 0.9625], ["O", 0.052, 0.387, 0.9204], ["O", 0.6366, 0.5026, 0.6669], ["N", 0.3562, 0.7009, 0.6245], ["O", 0.5244, 0.0017, 0.9627], ["O", 0.2128, 0.9489, 0.7291], ["Nb", 0.5305, 0.1263, 0.6914], ["O", 0.9763, 0.9222, 0.7256], ["O", 0.6615, 0.1628, 0.7188], ["O", 0.3643, 0.3107, 0.6644], ["O", 0.9585, 0.4585, 0.6182], ["Nb", 0.004, 0.1906, 0.9364], ["N", 0.7013, 0.8604, 0.911], ["Nb", 0.0971, 0.8935, 0.8802], ["O", 0.1542, 0.2955, 0.6192], ["Nb", 0.5479, 0.1611, 0.9344], ["O", 0.2455, 0.9832, 0.9063], ["O", 0.7609, 0.5591, 0.8635], ["O", 0.4597, 0.9895, 0.6166], ["Nb", 0.9044, 0.5475, 0.7323], ["O", 0.1152, 0.7641, 0.8593], ["Nb", 0.083, 0.8873, 0.6976], ["Nb", 0.302, 0.2908, 0.7041], ["O", 0.1906, 0.0245, 0.8508], ["O", 0.9041, 0.1623, 0.8968], ["Nb", 0.8595, 0.718, 0.7921], ["O", 0.416, 0.7174, 0.906], ["N", 0.0455, 0.9975, 0.6211], ["O", 0.8903, 0.5217, 0.9101], ["O", 0.437, 0.9459, 0.673], ["Nb", 0.3319, 0.8557, 0.6395], ["Nb", 0.8796, 0.3507, 0.8983], ["Nb", 0.2005, 0.1812, 0.6398], ["O", 0.1732, 0.3075, 0.9617], ["Nb", 0.7982, 0.937, 0.7414], ["O", 0.6981, 0.7598, 0.724], ["Nb", 0.6204, 0.5946, 0.7], ["Nb", 0.9732, 0.6507, 0.9393], ["N", 0.7122, 0.2384, 0.9139], ["O", 0.9444, 0.6779, 0.7624], ["O", 0.5559, 0.6942, 0.6736], ["O", 0.382, 0.7118, 0.9603], ["O", 0.0222, 0.1592, 0.823], ["O", 0.1594, 0.6765, 0.9217]]}, "definitions": "The barrier for holes is the channel's valence edge less the insulator's, and that for electrons is the insulator's conduction edge less the channel's. By our own rule, the glass's valence edge passes over one filled level for every 20 anions, which in oxides usually puts it 0.2 to 0.7 eV under the highest, and with nitrogen can put it further. Its conduction edge passes over up to as many empty levels that are spread over fewer than ten atoms.", "run_times": ["r²SCAN and HSE06 on the channel's crystal (4 atoms): 11 s on 16 vCPUs (Intel Xeon).", "melt, quench and vibrations of the glass with PET-MAD, 6 runs (101 atoms): 862 to 1,415 s each on 4 vCPUs (AMD EPYC, Intel Xeon).", "r²SCAN relaxation of the glass in the DFT code, 6 runs (101 atoms): 266 to 658 s each on 16 vCPUs (AMD EPYC).", "levels of the glass in the DFT code, once with HSE06 and twice with dielectric-dependent PBE0, 6 runs (101 atoms): 251 to 495 s each on 16 vCPUs (AMD EPYC, Intel Xeon).", "melt and quench of the insulator on the channel with PET-MAD, 10 runs (284 atoms): 994 to 1,661 s each on 16 vCPUs (AMD EPYC, Intel Xeon).", "r²SCAN relaxation of the stack in the DFT code, 10 runs (374 atoms): 409 to 1,223 s each on 16 vCPUs (AMD EPYC, Intel Xeon)."]}